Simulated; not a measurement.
{"formula": "AuCN", "space_group": "P6mm", "property": "phonon spectrum", "method": {"name": "harmonic phonons by finite displacements in r²SCAN+rVV10", "program": "The DFT code for the forces and phonopy 4.13 for the interpolation, with our own scripts for the force constants and sums", "known_error": "In our tests of r²SCAN on insulators without moments, the highest optical frequency at Γ, without any longitudinal shift, was typically 1.3% from the measured one (91 crystals) and the entropy at 298 K 1.2% (62), with nine in ten within about 6 and 4%, but one soft polar mode was 30% too low."}, "notes": ["The force constants are from frozen waves at 12 distinct wavevectors, on a superlattice that is at least 13 Å across.", "The LO–TO splitting is from Born charges and ε∞ found by perturbation theory with r²SCAN.", "The optical frequencies at Γ are without the shift of the longitudinal modes.", "The sums over the modes are given whether or not the crystal survives to each temperature, and leave out anharmonicity and thermal expansion.", "An instability between the calculated wavevectors could be missed, as could a weak one to a uniform strain.", "The Debye temperature is that of a Debye spectrum with the same mean frequency, and can lie far from the usual one, which rests on the sound waves.", "The dispersion's lines are in the reciprocal axes of the conventional cell, and run from Γ up to the wave that doubles the primitive cell. A point with * is interpolated, which is least sure for the lowest branches, and can make a real mode imaginary. At ζ = 0 the longitudinal modes have their shift for that direction.", "The values leave out spin–orbit coupling.", "The remaining notes are on the crystal's structure and ground state.", "With spin–orbit coupling a gap in r²SCAN+rVV10 is usually too narrow, so it needn't be nearer the real one than the gap without."], "caution": "The crystal's structure or ground state is in some doubt; see the notes after the results.", "structure": {"cell": {"a": 3.325, "c": 5.073}, "sites": [["Au", "1a", 0, 0, 0], ["C", "1a", 0, 0, 0.3804], ["N", "1a", 0, 0, 0.6082]], "relaxed_in": "r²SCAN+rVV10", "starting_structure": "a calculated one from the Materials Project"}, "values": {"has_imaginary_modes": false, "highest_frequency_cm-1": 2290, "optical_frequencies_at_gamma_cm-1": [228, 228, 368, 368, 607, 2273], "highest_longitudinal_frequency_at_gamma_cm-1": 2290, "frequencies_at_zone_boundary_cm-1": {"M": [20, 40, 69, 247, 285, 377, 399, 597, 2261], "A": [39, 39, 96, 96, 202, 435, 435, 648, 2280], "L": [44, 62, 136, 198, 203, 445, 466, 641, 2256]}, "dispersion_cm-1": {"(ζ, 0, 0)": {"ζ = 0": [0, 0, 0, 228, 240, 368, 370, 607, 2273], "ζ = 1/8*": [7, 16, 30, 231, 247, 370, 375, 606, 2271], "ζ = 1/4": [14, 29, 52, 238, 263, 373, 386, 602, 2266], "ζ = 3/8*": [18, 37, 65, 245, 279, 376, 395, 599, 2262], "ζ = 1/2": [20, 40, 69, 247, 285, 377, 399, 597, 2261]}, "(ζ, ζ, 0)": {"ζ = 0": [0, 0, 0, 228, 240, 368, 370, 607, 2273], "ζ = 1/6*": [15, 35, 56, 243, 266, 376, 388, 601, 2264], "ζ = 1/4": [20, 48, 64, 257, 277, 383, 394, 597, 2261], "ζ = 1/3*": [21, 59, 59, 271, 271, 391, 391, 596, 2260], "ζ = 1/2": [20, 40, 69, 247, 285, 377, 399, 597, 2261]}, "(0, 0, ζ)": {"ζ = 0": [0, 0, 0, 228, 228, 368, 368, 607, 2290], "ζ = 1/8*": [5, 5, 81, 207, 207, 383, 383, 613, 2288], "ζ = 1/4": [14, 14, 146, 163, 163, 409, 409, 627, 2285], "ζ = 3/8*": [28, 28, 119, 119, 188, 428, 428, 642, 2282], "ζ = 1/2": [39, 39, 96, 96, 202, 435, 435, 648, 2280]}}, "density_of_states": {"bin_width_cm-1": 200, "percent_of_modes": [43, 18, 18, 10, 0, 0, 0, 0, 0, 0, 0, 11]}, "mean_frequency_cm-1": 484, "mean_frequency_by_element_cm-1": {"Au": 93, "C": 737, "N": 623}, "debye_temperature_of_the_mean_frequency_K": 929, "widest_gap_cm-1": 1606, "branch_groups": [{"branches": 5, "range_cm-1": [0, 285], "kinetic_energy_percent": {"Au": 58, "N": 30, "C": 12}}, {"branches": 2, "range_cm-1": [368, 466], "kinetic_energy_percent": {"C": 72, "N": 26}}, {"branches": 1, "range_cm-1": [596, 648], "kinetic_energy_percent": {"N": 52, "C": 43}}, {"branches": 1, "range_cm-1": [2254, 2290], "kinetic_energy_percent": {"C": 55, "N": 45}}], "zero_point_energy_meV_per_atom": 90.1, "vibrational_free_energy_meV_per_atom": {"50 K": 89, "100 K": 84, "200 K": 68, "298 K": 43, "600 K": -68, "1000 K": -266}, "vibrational_entropy_J_per_K_mol_atoms": {"50 K": 5.5, "100 K": 11.4, "200 K": 20.7, "298 K": 27.6, "600 K": 41.8, "1000 K": 53.1}, "isochoric_heat_capacity_J_per_K_mol_atoms": {"50 K": 6.6, "100 K": 10.7, "200 K": 16.0, "298 K": 18.6, "600 K": 21.5, "1000 K": 23.0}, "isochoric_specific_heat_at_298_K_J_per_g_K": 0.251, "mean_on_site_force_constant_N_per_m": {"Au": 217, "C": 765, "N": 736}, "rms_displacement_along_one_axis_at_298_K_Å": {"Au": 0.138, "C": 0.137, "N": 0.146}, "rms_displacement_along_one_axis_at_0_K_Å": {"Au": 0.04, "C": 0.065, "N": 0.068}, "rms_displacement_by_axis_at_298_K_Å": {"Au": {"c": 0.092, "perpendicular to c": 0.156}, "C": {"c": 0.095, "perpendicular to c": 0.153}, "N": {"c": 0.094, "perpendicular to c": 0.166}}}, "measured": ["Measured: highest zone-centre phonon 2236 cm⁻¹ (powder, infrared spectroscopy)."], "ground_state": {"method": "r²SCAN+rVV10", "program": "dft", "energy_above_hull_meV_per_atom": 396, "magnetic_order": "none"}, "notes_on_the_results": {"notes": ["The zone's boundary is listed only where a wave doubles the cell. The softest mode there has 88% of its kinetic energy on Au, and moves the atoms mostly along c.", "The remaining notes are on the crystal's structure and ground state.", "At its size, the gap in r²SCAN+rVV10 is typically 20 to 40% too narrow, by our tests, and can be under half the real one."]}, "run_times": {"this_property": ["r²SCAN+rVV10 single point, 7 runs (3 atoms, 1,152 k-points): 10 to 26 s each on 4 vCPUs, summing to 2.3 min.", "r²SCAN+rVV10 single point, 39 runs: from 5 s (6 atoms, 576 k-points) to 29 s (12 atoms, 288 k-points) on 16 vCPUs, summing to 8.0 min.", "r²SCAN DFPT permittivity and Born charges with their ground state (3 atoms, 600 k-points, 2,560-point k-mesh for the density and further k-points of its own for the field's response): 19 s on 4 vCPUs (AMD EPYC).", "phonopy, phonon spectrum and thermal properties from given force constants (3 atoms): 2 s on 4 vCPUs (AMD EPYC).", "phonopy, phonon density of states from given force constants (3 atoms): 2 s on 4 vCPUs (AMD EPYC).", "phonopy, phonon dispersion from given force constants (3 atoms): 2 s on 4 vCPUs (AMD EPYC).", "Together these used 2.3 vCPU-hours."]}}